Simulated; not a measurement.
{"formula": "MgMn2B6", "space_group": "Immm", "property": "plasma frequency and Fermi velocity", "method": {"name": "r²SCAN", "program": "The DFT code and BoltzTraP2 26.3.1", "known_error": "In our tests on 28 metals, its plasma frequencies missed the measured ones by 13% in the median and were mostly too high, most of all in the magnets Fe and FeSn, at 1.7 and 2.6 times the measured."}, "notes": ["BoltzTraP2 interpolated the bands from 550 irreducible k-points. The sums over the Fermi surface are at 300 K, without spin–orbit coupling. The plasma frequency is Drude's, unscreened. All electrons are taken to have one mean free path λ, which isn't calculated. Correlations that make electrons heavier are left out.", "These are the figures of the magnetic order that is given, and can change much with that order.", "The remaining notes are on the crystal's structure and ground state.", "r²SCAN can give a metal moments that are too large, or that the real one lacks, and can choose the wrong order."], "structure": {"cell": {"a": 2.998, "b": 6.515, "c": 8.163}, "sites": [["Mg", "2a", 0, 0, 0], ["Mn", "4j", 0.5, 0, 0.3404], ["B", "4h", 0, 0.14, 0.5], ["B", "8l", 0, 0.2367, 0.3047]], "relaxed_in": "r²SCAN", "starting_structure": "a calculated one from the Alexandria database"}, "values": {"plasma_frequency_eV": 2.72, "rms_fermi_velocity_1e5_m_per_s": 2.9, "resistivity_times_mean_free_path_1e-16_ohm_m2": 21.3, "lowest_plasma_frequency_eV": 2.49, "highest_plasma_frequency_eV": 3.02, "resistivity_times_mean_free_path_along_best_axis_1e-16_ohm_m2": 16.6, "resistivity_times_mean_free_path_along_worst_axis_1e-16_ohm_m2": 25.5}, "ground_state": {"method": "r²SCAN", "program": "dft", "energy_above_hull_meV_per_atom": 71, "magnetic_order": "antiferromagnetic"}, "notes_on_the_results": {"notes": ["The plasma frequency is 3.02 eV along a, 2.62 along c and 2.49 along b, with a root mean square of 2.72. On their own k-mesh, these sums have 0.30 states per eV and atom at the Fermi level.", "The resistivity times λ is 16.6 × 10⁻¹⁶ Ω m² along a, 24.3 along c and 25.5 along b, with a harmonic mean of 21.3."]}, "run_times": {"this_property": ["r²SCAN single point with band energies, 5 runs (18 atoms, 560 k-points, spin-polarised): from 17 s (bands at 224 k-points) to 29 s (bands at 550 k-points) on 16 vCPUs (AMD EPYC), summing to 1.8 min.", "BoltzTraP2, band interpolation and Boltzmann transport, 3 runs (18 atoms, 12 bands): from 4 s (90 irreducible k-points) to 6 s (550 irreducible k-points) on 4 vCPUs (AMD EPYC), summing to 14 s.", "Together these used 30 vCPU-minutes."]}}